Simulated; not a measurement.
{"layers_of": "C2H5", "formula": "C2H5", "series": "Only the coverage changes.", "face": "CoAl(110)", "about": "Part of a network of reactions for the thermal atomic layer deposition of CoAl on itself. The slab was cut from the crystal at rev-vdW-DF2's lattice (a = 2.839 Å), and is 6.2 Å thick, with its lowest 50% of atoms held and Al and Co outermost. It's the face that NiAl and RhAl have lowest in rev-vdW-DF2, and its surface energy is 5% above that of CoAl's own lowest, (210), at the middle of the film's range of chemical potentials. In rev-vdW-DF2's tests of this slab with Cl, CO and an adatom, a finer k-mesh than the energies' moved an energy of adsorption by up to 0.02 eV (0.8%), a wider cell (where the site was the same) by 0.006 eV (0.3%), and more held layers by 0.04 eV (1.9%), where the percentages are of those energies' mean size. The clean slab has no moment in rev-vdW-DF2, but r²SCAN+rVV10 has a magnetic state that is 41 meV an atom lower, which isn't used.", "method": "Plane-wave PAW DFT in our DFT code. rev-vdW-DF2 made the structures and vibrations, from starts that learned potentials proposed, and r²SCAN+rVV10, optB88-vdW and RPBE are single points on those structures. optB88-vdW is close kin to rev-vdW-DF2, so their agreement shows little. RPBE has no dispersion, so it binds large fragments too weakly, to the slab and to each other. A star marks what is adsorbed. Energies are electronic, with no zero-point energy unless they say so. PET-MAD ran with D3 dispersion. The slab is Al32Co32, with its lowest 32 atoms held, in a cell of 0.91 nm² by 25 Å, with a dipole correction. Its k-mesh is 2×2 shifted for structures and 3×3 shifted for energies, which are extrapolated from a Gaussian smearing of 0.2 eV. Each energy had a search for lower electronic states. rev-vdW-DF2's also tested for a magnet, and the other methods have spin only where it found one. Each layer is the lowest that was found with every copy whole and touching the slab, and with no atom of the slab over about 1.8 Å from its site. It has to repeat with the cell, so an order that doesn't fit is missed. Copies may not come within bonding distance, of about 1.25 single bonds, except by metal, Si or B atoms, or as bare P. Nothing here tests a layer against breaking up, or against a compound of the film.", "known_errors": ["Against 9 binding energies of H, O and small molecules on Ru, Rh and Ir, derived from measurements, the mean absolute error was 0.33 eV (29% of the mean size) in rev-vdW-DF2, 0.49 (43%) in r²SCAN+rVV10, 0.33 (29%) in optB88-vdW and 0.29 (25%) in RPBE. In rev-vdW-DF2, all of them were too strong. RPBE's error is mostly that of NH₃ and two alkanes, which it binds too weakly or not at all. In rev-vdW-DF2, 7 differences between them of over 0.2 eV (0.61 on average) were 25% off, and 100% had the right sign. So rev-vdW-DF2 missed our pass mark (0.2 eV and 25%, with differences under 50% off and 85% right in sign). Trends between faces are barely tested. No measured case had a halogen, a precursor or a large ligand, or was on Mo or a compound.", "Against the 7 densest layers seen in vacuum on Ru and Rh, the mean absolute error was 0.10 of a layer (17% of the mean size) in rev-vdW-DF2, 0.14 (23%) in r²SCAN+rVV10, 0.10 (17%) in optB88-vdW and 0.08 (14%) in RPBE. Ours end where one more molecule binds by under 30 kT, partly at assumed temperatures, and Cl's and Br's were 56% and 31% too dense in rev-vdW-DF2, though slow sticking may limit the measured ones. Against 2 measured falls of binding with coverage on Ru, the mean absolute error was 0.18 eV (41% of the mean size) in rev-vdW-DF2, 0.15 (34%) in r²SCAN+rVV10, 0.18 (40%) in optB88-vdW and 0.07 (16%) in RPBE. So rev-vdW-DF2 met our pass mark (20% in the layers, and 0.2 eV and 50% in the falls). No measured case was of a large ligand, or on Mo or a compound.", "For 42 random fragments and faces, a search twice as long from another seed differed by 0.010 eV a copy on average over 216 counts (4% of their mean change with coverage), and 0.24 at worst, where no atom of the slab had moved by over 0.8 Å. Where one had, it was 0.037 eV a copy on average over 69 counts (11% of their mean change with coverage), and 0.23 at worst.", "In 54 random cases with no spin in the narrower cells, VASP's r²SCAN+rVV10 gave the changes in a copy's mean energy with coverage within 0.011 eV of this program's on average (2.4% of their mean size), and 0.05 eV at worst."], "search": "At each count the learned potential PET-MAD began 48 to 96 relaxations, of ordered and random arrangements and of changes to the lowest. Another learned potential also ranked the lowest, with short anneals. DFT relaxed up to 4 of each count, and a lower one may exist.", "reaction": "2 CH4(g) → C2H5* + 1.5 H2(g)", "how_to_read": "A further copy's energy is the mean for those added since the row before. Structures have z from the clean slab's highest atom, and leave out H. Distances between copies leave out H.", "clean_face_in_rev-vdW-DF2": {"sides_Å": [[9.83, 0.0], [-3.28, 9.27]], "repeats_of_its_smallest_cell": 8, "work_function_eV": 5.0, "highest_atoms_Å": "Al 4.92 6.95 -2.12; Al 0.00 6.95 -2.12; Al 3.28 4.64 -2.12; Al 6.56 2.32 -2.12; Al -1.64 4.64 -2.12; Al 1.64 2.32 -2.12; Al 1.64 9.27 -2.12; Al -3.28 9.27 -2.12; Co 5.74 4.64 -2.14; Co 0.82 4.64 -2.14; Co 4.10 2.32 -2.14; Co 4.10 9.27 -2.14; Co -0.82 2.32 -2.14; Co -0.82 9.27 -2.14; Co 2.46 6.95 -2.14; Co -2.46 6.95 -2.14; Al 6.56 5.80 0.00; Al 1.64 5.79 0.00; Al 4.92 3.48 0.00; Al 8.19 1.16 0.00; Al 0.00 3.48 0.00; Al 3.28 1.16 0.00; Al 3.28 8.11 0.00; Al -1.64 8.11 0.00; Co 4.10 5.80 -0.20; Co -0.82 5.80 -0.20; Co 2.46 3.48 -0.20; Co 5.74 1.16 -0.20; Co 7.37 3.48 -0.20; Co 0.82 1.16 -0.20; Co 0.82 8.11 -0.20; Co 5.73 8.11 -0.20"}, "layers": [{"copies": 1, "per_nm²": 1.1, "each_further_copy_eV": {"rev-vdW-DF2": 0.94, "r²SCAN+rVV10": 0.9, "optB88-vdW": 1.01, "RPBE": 1.75, "range": "0.85 eV, 74% of their mean size (0.11 eV without RPBE)", "signs": "agree"}, "in_rev-vdW-DF2": {"copies_by_their_bonds": {"C to 1 Al and 2 Co": 1}, "bonds_to_the_slab_Å": {"C–Al": "2.20", "C–Co": "2.19"}, "mean_bader_charge_e": -0.59, "work_function_eV": 4.5, "largest_move_of_a_slab_atom_Å": 0.16, "structure_Å": "C -2.84 8.96 1.54; C -1.98 8.35 2.67"}}, {"copies": 2, "per_nm²": 2.2, "each_further_copy_eV": {"rev-vdW-DF2": 0.93, "r²SCAN+rVV10": 0.89, "optB88-vdW": 0.99, "RPBE": 1.76, "range": "0.87 eV, 76% of their mean size (0.10 eV without RPBE)", "signs": "agree"}, "mean_of_all_copies_eV": {"rev-vdW-DF2": 0.94, "r²SCAN+rVV10": 0.9, "optB88-vdW": 1.0, "RPBE": 1.76}, "in_rev-vdW-DF2": {"copies_by_their_bonds": {"C to 1 Al and 2 Co": 2}, "bonds_to_the_slab_Å": {"C–Al": "2.20", "C–Co": "2.19 to 2.20"}, "to_the_nearest_other_copy_Å": "4.78", "mean_bader_charge_e": -0.61, "work_function_eV": 4.11, "largest_move_of_a_slab_atom_Å": 0.15, "structure_Å": "C 0.46 6.63 1.55; C 1.33 6.02 2.68; C 6.10 2.64 1.55; C 5.23 3.25 2.68"}}, {"copies": 3, "per_nm²": 3.3, "each_further_copy_eV": {"rev-vdW-DF2": 1.04, "r²SCAN+rVV10": 1.02, "optB88-vdW": 1.09, "RPBE": 1.94, "range": "0.92 eV, 72% of their mean size (0.07 eV without RPBE)", "signs": "agree"}, "mean_of_all_copies_eV": {"rev-vdW-DF2": 0.97, "r²SCAN+rVV10": 0.94, "optB88-vdW": 1.03, "RPBE": 1.82}, "in_rev-vdW-DF2": {"copies_by_their_bonds": {"C to 1 Al and 2 Co; H to 1 Co": 2, "C to 1 Al and 2 Co": 1}, "bonds_to_the_slab_Å": {"C–Al": "2.20 to 2.38", "C–Co": "2.08 to 2.21", "H–Co": "1.71 to 1.83"}, "to_the_nearest_other_copy_Å": "3.79 to 4.02", "mean_bader_charge_e": -0.58, "work_function_eV": 3.85, "largest_move_of_a_slab_atom_Å": 0.2, "structure_Å": "C 5.28 -0.17 1.54; C 4.92 0.73 2.74; C 2.80 4.96 1.54; C 1.92 5.49 2.71; C -2.83 8.94 1.55; C -2.00 8.31 2.70"}}, {"copies": 4, "per_nm²": 4.4, "each_further_copy_eV": {"rev-vdW-DF2": 0.99, "r²SCAN+rVV10": 0.97, "optB88-vdW": 1.02, "RPBE": 1.9, "range": "0.93 eV, 76% of their mean size (0.05 eV without RPBE)", "signs": "agree"}, "mean_of_all_copies_eV": {"rev-vdW-DF2": 0.98, "r²SCAN+rVV10": 0.95, "optB88-vdW": 1.03, "RPBE": 1.84}, "in_rev-vdW-DF2": {"copies_by_their_bonds": {"C to 1 Al and 2 Co": 2, "C to 1 Al and 2 Co; H to 1 Co": 2}, "bonds_to_the_slab_Å": {"C–Al": "2.19 to 2.44", "C–Co": "2.07 to 2.23", "H–Co": "1.72"}, "to_the_nearest_other_copy_Å": "3.82", "mean_bader_charge_e": -0.57, "work_function_eV": 3.67, "largest_move_of_a_slab_atom_Å": 0.21, "structure_Å": "C 7.02 2.00 1.54; C 7.82 1.46 2.75; C -0.46 7.27 1.54; C -1.27 7.81 2.75; C 4.57 7.10 1.58; C 4.96 6.18 2.76; C 1.98 2.17 1.58; C 1.60 3.09 2.76"}}, {"copies": 5, "per_nm²": 5.5, "each_further_copy_eV": {"rev-vdW-DF2": 1.73, "r²SCAN+rVV10": 1.91, "optB88-vdW": 1.62, "RPBE": 2.77, "range": "1.15 eV, 57% of their mean size (0.29 eV without RPBE)", "signs": "agree"}, "mean_of_all_copies_eV": {"rev-vdW-DF2": 1.13, "r²SCAN+rVV10": 1.14, "optB88-vdW": 1.15, "RPBE": 2.02}, "in_rev-vdW-DF2": {"copies_by_their_bonds": {"C to 1 Al and 2 Co; H to 1 Co": 3, "C to 1 Co": 1, "C to 1 Al and 1 Co": 1}, "bonds_to_the_slab_Å": {"C–Al": "2.25 to 2.48", "C–Co": "2.05 to 2.24", "H–Co": "1.70 to 1.77"}, "to_the_nearest_other_copy_Å": "3.29 to 3.67", "mean_bader_charge_e": -0.47, "work_function_eV": 3.8, "largest_move_of_a_slab_atom_Å": 0.22, "structure_Å": "C 5.62 1.24 2.02; C 6.51 0.30 2.84; C 8.20 3.27 1.84; C 7.59 4.16 2.93; C 2.07 2.03 1.54; C 2.00 2.93 2.79; C 5.36 6.61 1.54; C 4.51 6.27 2.78; C -0.45 7.28 1.51; C 0.44 7.27 2.77"}}, {"copies": 6, "per_nm²": 6.6, "each_further_copy_eV": {"rev-vdW-DF2": 1.77, "r²SCAN+rVV10": 1.84, "optB88-vdW": 1.66, "RPBE": 3.02, "range": "1.36 eV, 66% of their mean size (0.18 eV without RPBE)", "signs": "agree"}, "mean_of_all_copies_eV": {"rev-vdW-DF2": 1.23, "r²SCAN+rVV10": 1.26, "optB88-vdW": 1.23, "RPBE": 2.19}, "in_rev-vdW-DF2": {"copies_by_their_bonds": {"C to 1 Al and 2 Co; H to 1 Co": 2, "C to 1 Al and 1 Co": 2, "C to 1 Co": 2}, "bonds_to_the_slab_Å": {"C–Al": "2.16 to 2.37", "C–Co": "2.05 to 2.24", "H–Co": "1.78"}, "to_the_nearest_other_copy_Å": "3.33 to 3.43", "mean_bader_charge_e": -0.48, "work_function_eV": 3.94, "largest_move_of_a_slab_atom_Å": 0.22, "structure_Å": "C 1.19 2.48 1.47; C 0.49 2.81 2.81; C 0.40 9.00 1.76; C 1.38 8.58 2.87; C 6.11 2.48 1.47; C 5.40 2.81 2.81; C 5.32 9.00 1.76; C 6.29 8.58 2.87; C -0.99 5.99 2.03; C -1.99 5.23 2.88; C 3.92 5.99 2.03; C 2.92 5.23 2.88"}}, {"copies": 7, "per_nm²": 7.7, "each_further_copy_eV": {"rev-vdW-DF2": 3.07, "r²SCAN+rVV10": 3.02, "optB88-vdW": 3.13, "RPBE": 4.47, "range": "1.45 eV, 42% of their mean size (0.11 eV without RPBE)", "signs": "agree"}, "mean_of_all_copies_eV": {"rev-vdW-DF2": 1.5, "r²SCAN+rVV10": 1.51, "optB88-vdW": 1.5, "RPBE": 2.52}, "in_rev-vdW-DF2": {"copies_by_their_bonds": {"C to 1 Al and 1 Co; H to 1 Al": 2, "C to 1 Al and 2 Co; H to 1 Co": 2, "C to 1 Co": 1, "C to 1 Al and 1 Co": 1, "C to 1 Al and 2 Co; H to 1 Co (×2)": 1}, "bonds_to_the_slab_Å": {"C–Al": "2.08 to 2.39", "C–Co": "2.05 to 2.27", "H–Al": "1.97 to 1.99", "H–Co": "1.67 to 1.78"}, "to_the_nearest_other_copy_Å": "2.85 to 3.35", "mean_bader_charge_e": -0.52, "work_function_eV": 3.56, "largest_move_of_a_slab_atom_Å": 0.39, "structure_Å": "C -0.24 8.15 1.78; C 0.21 7.33 3.00; C 1.37 2.62 1.51; C 0.53 3.22 2.66; C 5.43 2.49 1.91; C 4.49 2.10 3.07; C 4.28 5.92 1.95; C 3.19 5.42 2.89; C 9.51 0.21 1.55; C 10.15 0.02 2.96; C 2.80 8.98 1.88; C 3.60 9.25 3.16; C 7.74 4.98 1.48; C 7.40 5.25 2.96"}}, {"copies": 8, "per_nm²": 8.8, "each_further_copy_eV": {"rev-vdW-DF2": 3.45, "r²SCAN+rVV10": 3.83, "optB88-vdW": 3.31, "RPBE": 4.79, "range": "1.48 eV, 38% of their mean size (0.52 eV without RPBE)", "signs": "agree"}, "mean_of_all_copies_eV": {"rev-vdW-DF2": 1.74, "r²SCAN+rVV10": 1.8, "optB88-vdW": 1.73, "RPBE": 2.8}, "in_rev-vdW-DF2": {"copies_by_their_bonds": {"C to 1 Al and 2 Co; H to 1 Co": 2, "C to 1 Al": 2, "C to 1 Co": 1, "C to 1 Al; H to 1 Co": 1, "C to 1 Al and 2 Co; H to 1 Al; H to 1 Co": 1, "C to 1 Al and 1 Co; H to 1 Co (×2)": 1}, "bonds_to_the_slab_Å": {"C–Al": "2.05 to 2.45", "C–Co": "2.04 to 2.30", "H–Al": "1.97", "H–Co": "1.62 to 1.81"}, "to_the_nearest_other_copy_Å": "3.00 to 3.20", "mean_bader_charge_e": -0.56, "work_function_eV": 3.96, "largest_move_of_a_slab_atom_Å": 0.64, "structure_Å": "C 5.46 6.87 1.55; C 4.72 6.83 2.91; C 6.94 3.86 1.88; C 7.79 4.51 2.96; C 1.67 1.96 1.48; C 1.05 2.47 2.80; C 0.63 5.57 1.67; C 1.09 6.10 3.04; C 5.25 -0.30 1.41; C 5.05 0.51 2.70; C -1.37 8.21 2.51; C -2.16 8.02 3.82; C 3.63 4.23 1.48; C 3.92 3.72 2.91; C 8.18 0.78 2.63; C 7.94 1.43 4.00"}}, {"copies": 9, "per_nm²": 9.9, "each_further_copy_eV": {"rev-vdW-DF2": 4.99, "r²SCAN+rVV10": 5.19, "optB88-vdW": 5.0, "RPBE": 6.38, "range": "1.39 eV, 26% of their mean size (0.20 eV without RPBE)", "signs": "agree"}, "mean_of_all_copies_eV": {"rev-vdW-DF2": 2.1, "r²SCAN+rVV10": 2.18, "optB88-vdW": 2.09, "RPBE": 3.2}, "in_rev-vdW-DF2": {"copies_by_their_bonds": {"C to 1 Al": 3, "C to 1 Al and 2 Co; H to 1 Co": 2, "C to 1 Al and 2 Co; H to 1 Al; H to 1 Co": 2, "C to 1 Co": 1, "C to 1 Al and 1 Co; H to 1 Co": 1}, "bonds_to_the_slab_Å": {"C–Al": "2.05 to 2.20", "C–Co": "2.06 to 2.34", "H–Al": "1.86 to 1.92", "H–Co": "1.62 to 1.69"}, "to_the_nearest_other_copy_Å": "2.89 to 3.19", "mean_bader_charge_e": -0.59, "work_function_eV": 3.97, "moment_of_the_cell_μB": 2.02, "largest_move_of_a_slab_atom_Å": 0.66, "structure_Å": "C 1.29 2.85 1.43; C 0.78 3.55 2.70; C 7.62 3.26 1.88; C 7.67 4.37 2.93; C 9.14 0.44 1.49; C 9.63 0.62 2.94; C 2.17 6.06 2.30; C 1.42 6.41 3.59; C 5.43 6.43 1.46; C 5.22 6.89 2.93; C 2.73 9.14 1.67; C 3.12 9.28 3.16; C 4.56 3.60 2.72; C 5.20 3.22 4.08; C -0.51 7.15 1.32; C -1.48 7.58 2.41; C 3.39 0.78 2.70; C 2.74 1.01 4.07"}}, {"copies": 10, "per_nm²": 11.0, "each_further_copy_eV": {"rev-vdW-DF2": 5.87, "r²SCAN+rVV10": 6.04, "optB88-vdW": 6.1, "RPBE": 7.43, "range": "1.56 eV, 25% of their mean size (0.23 eV without RPBE)", "signs": "agree"}, "mean_of_all_copies_eV": {"rev-vdW-DF2": 2.48, "r²SCAN+rVV10": 2.56, "optB88-vdW": 2.49, "RPBE": 3.62}, "in_rev-vdW-DF2": {"copies_by_their_bonds": {"C to 1 Al": 4, "C to 1 Al and 2 Co; H to 1 Al; H to 1 Co": 2, "C to 1 Al and 2 Co; H to 1 Co": 1, "C to 1 Al and 1 Co; H to 1 Al; H to 1 Co": 1, "C to 1 Al; C to 1 Al and 2 Co; H to 1 Co": 1, "C to 1 Al and 2 Co; H to 1 Co (×2)": 1}, "bonds_to_the_slab_Å": {"C–Al": "2.09 to 2.51", "C–Co": "2.05 to 2.25", "H–Al": "1.90 to 2.03", "H–Co": "1.61 to 1.77"}, "to_the_nearest_other_copy_Å": "2.73 to 2.96", "mean_bader_charge_e": -0.59, "work_function_eV": 3.95, "moment_of_the_cell_μB": 0.8, "largest_move_of_a_slab_atom_Å": 0.61, "structure_Å": "C 7.02 1.88 1.41; C 7.00 2.33 2.88; C 5.16 6.44 1.33; C 5.23 6.84 2.80; C -0.35 7.28 1.44; C -1.25 7.88 2.52; C 2.76 8.46 2.54; C 3.12 8.50 4.05; C 3.61 0.97 2.79; C 2.76 1.41 3.99; C 7.86 5.09 1.61; C 8.23 5.05 3.11; C 4.45 3.79 2.42; C 4.79 3.89 3.92; C 1.96 5.57 2.76; C 1.32 5.89 4.12; C 1.42 2.65 1.38; C 0.35 3.26 2.27; C 6.33 9.46 1.30; C 6.14 9.68 2.81"}}], "denser_layers": "The search stopped once further copies bound over 3.5 eV more weakly than a lone one on PET-MAD. Beyond 8 in the cell further copies bind over 3.5 eV more weakly than a lone one in rev-vdW-DF2, so those rows are forced packings. A real layer may saturate well before that.", "whether_the_methods_agree_on_further_copies": {"margin_eV": 0.05, "on_each_member's_sign": {"agree": 10, "disagree": 0}, "on_each_pair's_order": {"agree": 40, "disagree": 1, "too_close_to_tell": 4}}, "notes_on_the_results": {"doubts": ["The layer of 9 has a moment, but r²SCAN+rVV10 would make the whole slab a magnet. So that method ran without spin, and its energy includes rev-vdW-DF2's change with spin, of -0.04 eV.", "The layer of 10 has a moment, but r²SCAN+rVV10 would make the whole slab a magnet. So that method ran without spin, and its energy includes rev-vdW-DF2's change with spin, of -0.02 eV."]}, "run_times": ["a search for a fragment's layers with the learned potential PET-MAD (134 atoms): 3,899 s on 16 vCPUs (AMD EPYC).", "anneals by molecular dynamics, and relaxations with a learned potential, and not DFT, 10 runs (71 to 134 atoms): 100 to 121 s each on one shared H100.", "relaxations with a learned potential, and not DFT, 10 runs (71 to 134 atoms): 2 to 3 s each on one shared H100.", "rev-vdW-DF2 relaxation of a slab in our DFT code, 42 runs (64 to 134 atoms): 17 to 320 s each on 16 vCPUs (AMD EPYC).", "rev-vdW-DF2 single point on a slab in our DFT code, with a search for lower electronic states, 14 runs (64 to 134 atoms): 11 to 1,227 s each on 16 vCPUs (AMD EPYC).", "r²SCAN+rVV10 single point on a slab in our DFT code, with a search for lower electronic states, 11 runs (64 to 134 atoms): 66 to 167 s each on 16 vCPUs (AMD EPYC, Intel Xeon).", "optB88-vdW single point on a slab in our DFT code, with a search for lower electronic states, 9 runs (64 to 120 atoms): 23 to 116 s each on 16 vCPUs (AMD EPYC, Intel Xeon).", "RPBE single point on a slab in our DFT code, with a search for lower electronic states, 9 runs (64 to 120 atoms): 18 to 38 s each on 16 vCPUs (AMD EPYC).", "optB88-vdW single point on a slab in our DFT code, with a search for lower electronic states, 2 runs (127 to 134 atoms): 244 to 424 s each on 32 vCPUs (AMD EPYC).", "RPBE single point on a slab in our DFT code, with a search for lower electronic states, 2 runs (127 to 134 atoms): 265 to 327 s each on 32 vCPUs (AMD EPYC)."]}